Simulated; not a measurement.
{"formula": "UFe3B2", "space_group": "P6/mmm", "property": "surface energy and work function", "of": {"face": "(1 1 -2 0)", "termination": "half a plane of Fe, with UFeB2 at 1.25 Å beneath it as cut"}, "method": {"name": "r²SCAN on a slab", "program": "dft", "known_error": "In our r²SCAN tests on four faces of Fe and Ni, work functions were 0.25 to 1.0 eV too low, and Fe's mean surface energy matched measurement; other magnets' are untested."}, "notes": ["The slab was started in the crystal's magnetic order, and no other was tried at the face.", "Its f electrons can settle in other orbitals than the crystal's, which isn't checked directly. In our tests that moved a metal's surface energy by about 0.1 J/m², and made an oxide's far too high.", "The surface stress is rough: in our test on one face of a metal, it went from 0.8 to 1.9 N/m with the mesh and the thickness.", "The moments are sizes, for each element's outermost atoms, however deep those lie. Each is within a sphere whose radius is about 0.4 of its atom's shortest bond, so a change in that bond at the face changes the value by that alone.", "The cut leaves half of one plane on each side, and a face that ends in a whole plane can have very different values.", "The cut breaks 30.7 U–Fe (2.92 Å), 15.4 Fe–B (2.08 Å), 15.4 Fe–Fe (2.51 Å) and 15.4 U–B (2.90 Å) bonds per nm², for the two new faces together.", "The slab is bare and stoichiometric. A learned potential (PET-OMat) chose its cut and starting positions, from which r²SCAN relaxed it. A reconstruction may have been missed, and no other thickness was tried.", "The values leave out spin–orbit coupling.", "The remaining notes are on the crystal's structure and ground state.", "r²SCAN puts the magnetic metals Cr, Fe and Co too low in energy beside many of their compounds, so one that has been made can seem unstable, most of all where that element is among its competing phases.", "A partly filled 5f shell has several states in r²SCAN, and a calculation can end in one that is up to 0.1 eV per atom above the lowest, with another gap and another ranking of the magnetic orders. In our tests, r²SCAN's volumes for metals with moments on uranium ran from 4% too small to 7% too large.", "DFT can miss strong correlation in the 5f bands of uranium, so the real states at the Fermi level may be quite different.", "r²SCAN can give a metal moments that are too large, or that the real one lacks, and can choose the wrong order."], "caution": "Some of these results are doubtful; see the notes after them.", "values": {"surface_energy_J_per_m2": 2.55, "work_function_eV": 4.05, "tensile_surface_stress_averaged_over_directions_N_per_m": 1.2, "outer_atoms_move_out_from_slab_middle_A": {"Fe": 0.04}, "moment_within_spheres_of_topmost_atoms_μB": {"Fe": 2.55, "U": 2.21}, "their_moment_within_spheres_in_the_crystal_μB": {"Fe": 1.3, "U": 1.97}}, "structure": {"cell": {"a": 5.016, "c": 2.997}, "sites": [["U", "1a", 0, 0, 0], ["Fe", "3g", 0.5, 0, 0.5], ["B", "2c", "1/3", "2/3", 0]], "relaxed_in": "r²SCAN", "starting_structure": "a measured one from the Crystallography Open Database", "slab": {"atoms": 30, "thickness_A": 12.5, "surface_cell": {"a": 3.0, "b": 8.69, "gamma": 90.0}}}, "ground_state": {"method": "r²SCAN", "program": "dft", "energy_above_hull_meV_per_atom": 60, "magnetic_order": "ferrimagnetic"}, "notes_on_the_results": {"notes": ["Those differ slightly, which adds to the error of any difference between the runs, and can by itself fail a check.", "Another cut of this face gives 2.56 J/m², as the mean of its two sides.", "The remaining notes are on the crystal's structure and ground state.", "The ground state's moments on uranium are the spins alone, without the orbital moments that spin–orbit coupling brings. The real moments on uranium, and their order, may be quite different, and in many such metals they vanish."]}, "run_times": {"this_property": ["The learned potential PET-OMat, first guess at the structure, which DFT may not use (6 atoms): 8 s on 4 vCPUs (Intel Xeon).", "The learned potential PET-OMat, screening and relaxations of candidate slabs, 4 runs (at most 96 atoms): from 82 s (1 face) to 7.6 min (11 faces) on 16 vCPUs (AMD EPYC), summing to 12 min.", "r²SCAN relaxation in a fixed cell, 4 runs (spin-polarised, cell with vacuum): from 49 s (18 atoms, 104 k-points, 6 steps) to 9.3 min (48 atoms, 40 k-points, 20 steps) on 16 vCPUs (AMD EPYC), summing to 16 min.", "r²SCAN single point, 5 runs (spin-polarised): from 42 s (12 atoms, 1,694 k-points) to 3.4 min (48 atoms, 77 k-points, cell with vacuum) on 16 vCPUs (AMD EPYC), summing to 9.1 min.", "r²SCAN single point, 3 runs (6 atoms, spin-polarised): from 24 s (2,662 k-points) to 96 s (3,458 k-points) on 4 vCPUs, summing to 3.4 min.", "r²SCAN relaxation in a fixed cell (24 atoms, 64 k-points, spin-polarised, cell with vacuum, 6 steps): 3.1 min on 16 vCPUs (AMD EPYC).", "r²SCAN single point (24 atoms, 121 k-points, spin-polarised, cell with vacuum): 2.9 min on 16 vCPUs (AMD EPYC).", "Together these used 12 vCPU-hours.", "These runs were for 5 cuts of its faces together."]}}